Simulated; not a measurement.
{"material": "P6/mmm YSi₂(10-11) on P-6m2 WC(10-11)", "family": "joints between two conductors", "design": {"substrate": "WC", "film": "YSi2 P6/mmm", "fit": 1}, "method": "One abrupt interface between two stoichiometric slabs in vacuum, at 0 K, with the film strained to the substrate. Each crystal was relaxed beforehand in r²SCAN+rVV10 in VASP. The learned potential PET-MAD ranked its faces and endings, and with D3 chose the arrangement, and but for a ferromagnet set the film's thinning and inner displacements and each slab's far face, which DFT holds as they are. r²SCAN+rVV10 in our DFT code (PAW, 480 eV, dipole correction) relaxed up to 6 Å on each side of the interface, and the same atoms of each slab alone, for up to three pairs of endings. The values are those of the pair with the highest work of separation less what its two cuts cost in the potential.", "check_against_measurements": {"summary": "The works were compared with published values for 30 pairs. The 6 pairs of solid elements, whose values rest on estimated surface energies, were 0.27 J/m² off (root mean square), but the 24 of a metal on a carbide, nitride or boride, mostly measured as liquid drops and then raised by 28% (the median by which the solid metals' calculated surface energies exceed their liquids' measured surface tensions), were 1.3 J/m² too high on average, and their differences hardly beat predicting none (1.15 against 1.26 J/m²). The work functions of 41 faces, nearly all of elements, were 0.31 eV off, and 0.11 eV too low on average. Works between other compounds, and the distance, are unchecked. About a fifth of the library was added after this comparison: most of its magnets, ordered alloys and semimetals, every crystal of over 24 atoms, and those with Pr, Nd or a noble gas.", "properties": {"work of separation": {"bar": "missed, with an error in a change of 1.18 J/m², against a bar of 0.45 and 1.44 for predicting no change", "least_change_taken_as_resolved": "1.45 J/m²"}, "contact potential": {"bar": "missed, with an error in a change of 0.41 eV, against a bar of 0.30 and 0.82 for predicting no change", "least_change_taken_as_resolved": "0.45 eV"}}}, "warnings": ["Nothing tests whether the two crystals would react, or whether this interface could be grown. Other faces, endings or oxygen contents can give very different values."], "substrate": {"formula": "WC", "space_group": "P-6m2", "lattice_lengths_A": [2.905, 2.905, 2.833], "face": "(10-11)", "cells_in_the_ending": 1, "outer_planes_before_relaxing": "W, C at 0.3 Å, W at 1.9 Å, C at 2.2 Å", "bare_work_function_eV": 4.23}, "film": {"formula": "YSi2", "space_group": "P6/mmm", "lattice_lengths_A": [4.067, 4.067, 3.975], "face": "(10-11)", "cells_in_the_ending": 1, "outer_planes_before_relaxing": "Si, Y at 0.4 Å, Si at 0.9 Å, Si at 2.6 Å", "bare_work_function_eV": 4.15}, "fit": "1 cell of YSi₂(10-11) on 2 of WC(10-11), with [1-210] along [11-2-3], in 22.0 Å² and 43 atoms; the film is strained by +2.2% and −0.3% in the plane and −0.3% along its normal", "values": {"work_of_separation_J_per_m2": 3.41, "shortest_distance_across_A": 2.47, "contact_potential_eV": -0.08}, "standard_errors": {}, "definitions": {"work_of_separation_J_per_m2": "The energy to part the interface into two relaxed slabs, with the film still strained.", "shortest_distance_across_A": "The shortest distance between an atom of the substrate and one of the film.", "contact_potential_eV": "The film's work function less the substrate's, on the bare faces that join."}, "search": ["the learned potential PET-MAD, with D3's dispersion, relaxed 32 placings, and has a work of separation of 3.78 J/m² for this one", "WC ends, before relaxing and in one cell of its face, in W, C at 0.3 Å, W at 1.9 Å, C at 2.2 Å", "YSi₂ ends, before relaxing and in one cell of its face, in Si, Y at 0.4 Å, Si at 0.9 Å, Si at 2.6 Å"], "other_endings": [], "bonding": "shortest distance across 2.47 Å (Si–W, the film's atom first); contacts within 1.17 times their covalent radii and 0.7 Å of both atoms' shortest: Si–W 13.6 per nm² at 2.47–2.74 Å, Y–C 9.1 per nm² at 2.80–2.90 Å, Y–W 9.1 per nm² at 3.04–3.13 Å", "structure": {"cell_A": [[-1.452, 3.789, 0.0], [-4.357, -3.789, 0.0], [0.0, 0.0, 38.4]], "symbols": "C W C W C W C W C W C W C W C W C W C W C W C W C W C W Si Y Si Si Y Si Si Y Si Si Y Si Si Y Si", "substrate_atoms": 28, "positions_from_the_learned_potential_A": [[-4.36, -0.84, 6.81], [-1.45, 1.4, 7.1], [-4.36, -2.93, 8.65], [-4.36, -0.77, 8.94], [-1.45, 2.51, 10.55], [-4.36, -2.89, 10.85], [-1.45, 0.39, 12.43], [-1.45, 2.57, 12.74], [-4.36, -1.73, 14.32], [-1.46, 0.44, 14.63], [-1.46, 3.72, 16.17], [-4.35, -1.69, 16.52], [-1.41, 1.59, 18.09], [-2.91, -0.03, 18.45], [-1.46, -0.84, 6.81], [-2.9, -2.39, 7.1], [-2.91, 0.86, 8.65], [-1.45, -0.77, 8.94], [-2.91, -1.28, 10.55], [-2.9, 0.9, 10.85], [-4.36, 0.39, 12.43], [-2.9, -1.22, 12.74], [-2.91, 2.06, 14.33], [-4.35, 0.44, 14.63], [-2.9, -0.06, 16.22], [-2.91, 2.1, 16.56], [-2.95, -2.18, 18.12], [-5.78, -0.06, 18.32], [-1.57, 1.42, 31.59], [-2.85, -1.22, 30.91], [-5.71, -0.12, 30.85], [-4.47, 0.33, 28.86], [-1.49, 1.44, 28.45], [-2.94, -1.26, 28.01], [-1.42, -0.71, 26.29], [-4.3, 0.38, 25.85], [-1.39, 1.47, 25.41], [-4.25, -1.79, 23.65], [-1.37, -0.69, 23.29], [-4.23, 0.38, 22.79], [-2.82, 0.86, 21.01], [-4.26, -1.81, 20.57], [-1.23, -0.69, 20.33]], "relaxed_positions_A": [[-4.36, -0.84, 6.81], [-1.45, 1.4, 7.1], [-4.36, -2.93, 8.65], [-4.36, -0.77, 8.94], [-1.45, 2.51, 10.55], [-4.36, -2.89, 10.85], [-1.45, 0.39, 12.43], [-1.45, 2.57, 12.74], [-4.35, -1.72, 14.31], [-1.46, 0.45, 14.62], [-1.46, 3.74, 16.16], [-4.35, -1.67, 16.51], [-1.41, 1.62, 18.11], [-2.93, 0.01, 18.37], [-1.46, -0.84, 6.81], [-2.9, -2.39, 7.1], [-2.91, 0.86, 8.65], [-1.45, -0.77, 8.94], [-2.91, -1.28, 10.55], [-2.9, 0.9, 10.85], [-4.36, 0.39, 12.43], [-2.9, -1.22, 12.74], [-2.91, 2.06, 14.32], [-4.35, 0.45, 14.62], [-2.9, -0.04, 16.2], [-2.91, 2.11, 16.54], [-2.94, -2.15, 18.11], [-5.78, -0.01, 18.27], [-1.64, 1.44, 31.6], [-2.92, -1.2, 30.92], [-5.78, -0.1, 30.86], [-4.54, 0.35, 28.87], [-1.56, 1.46, 28.46], [-3.01, -1.24, 28.02], [-1.48, -0.69, 26.3], [-4.37, 0.4, 25.86], [-1.46, 1.49, 25.42], [-4.29, -1.82, 23.66], [-1.38, -0.67, 23.3], [-4.25, 0.36, 22.76], [-2.84, 0.85, 20.98], [-4.27, -1.79, 20.56], [-1.25, -0.69, 20.27]], "largest_force_eV_per_A": 0.073}, "run_times": ["structure search with the learned potential PET-MAD and D3 (43 atoms): 117 s on 16 vCPUs (Intel Xeon).", "r²SCAN+rVV10 relaxation of a slab in our DFT code, 3 runs (15 to 43 atoms): 22 to 49 s each on 16 vCPUs (AMD EPYC, Intel Xeon).", "r²SCAN+rVV10 single point of a slab in our DFT code, 3 runs (15 to 43 atoms): 8 to 182 s each on 16 vCPUs (AMD EPYC, Intel Xeon)."]}